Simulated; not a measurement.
{"formula": "Al(OH)2Cl·2H2O", "space_group": "C2/c", "property": "lattice thermal conductivity", "of": {"temperature_K": 600}, "method": {"name": "the phonons' Boltzmann equation with three-phonon, four-phonon and isotope scattering, and wave-like tunnelling between branches, on forces from r²SCAN+rVV10", "program": "The DFT code, phono3py 4.13 and FourPhonon 1.3, with our own scripts for the force constants", "known_error": "In our tests near 300 K, some in PBEsol, crystals that were too anharmonic for this method or had imaginary modes came out at 0.3 to 4 times the measured value."}, "notes": ["An element's sites are numbered in the order in which the structure lists them.", "Wavevectors q are in the reciprocal axes of the conventional cell.", "The remaining notes are on the crystal's structure and ground state.", "The gap in r²SCAN+rVV10 is typically 20 to 30% too narrow, by our tests."], "caution": "Some of these results are doubtful; see the notes after them.", "values": {"conductivity_W_per_m_K": null}, "structure": {"cell": {"a": 8.731, "b": 13.146, "c": 5.123, "beta": 124.44}, "sites": [["Al", "4e", 0, 0.0506, 0.25], ["O", "8f", 0.1399, 0.0399, 0.6851], ["O", "8f", 0.1503, 0.1642, 0.2705], ["H", "8f", 0.0906, 0.2166, 0.1055], ["H", "8f", 0.2492, 0.0769, 0.8429], ["H", "8f", 0.268, 0.1502, 0.2961], ["Cl", "4e", 0, 0.6648, 0.25]], "relaxed_in": "r²SCAN+rVV10", "starting_structure": "a measured one from the Crystallography Open Database"}, "ground_state": {"method": "r²SCAN+rVV10", "program": "dft", "energy_above_hull_meV_per_atom": 8, "magnetic_order": "none"}, "notes_on_the_results": {"notes": ["The conductivity isn't settled, since the calculation gives its phonons a mean width of 94.0% of their frequencies, counting none as over 100%, which is too wide for the method, whose limit is 8%. That width may be the method's error, since the crystal has stiff bonds, with phonons up to 3757 cm⁻¹, and where such bonds swing, as in a molecular ion, this method can overstate four-phonon scattering. Without four-phonon scattering, whose calculated rates are unsure once they are so high, the mean width would be 7.6%. The fitted force constants give no imaginary phonon.", "Much of the heat would pass by tunnelling between modes, which this method overestimates in a crystal of weakly bound layers, chains or molecules. The solution itself came to 2.50 W/(m K), as a mean over directions. That and the figures below may be far off, and count as no values. In our tests, crystals that were too anharmonic mostly came out at 0.4 to 0.9 times their measured conductivities, but CuI at 4 times. The force constants were fitted to the forces in 70 randomly displaced supercells, with Born charges found by perturbation theory with r²SCAN.", "By direction, the solution came to 3.23 W/(m K) along a, 1.97 along b and 1.67 along c, and its principal values are 1.66, 1.97 and 3.87. The lowest lies 2° from c. The lowest isn't settled, since much of it is tunnelling between modes, which this method overestimates across weakly bound layers or chains. The middle principal value, 1.97, may be too high, since 98% of it is tunnelling between modes, which this method overestimates across weakly bound chains or molecules.", "The heat capacity is 2.93 MJ/(m³ K). In displacements as large as classical thermal motion's, the cubic forces are 26% of the harmonic ones. The strongest bonds set that figure, which says little of a loosely held atom. Over all the modes, most of which carry little heat, the phonons' widths are on average 94.0% of their frequencies, and would be 7.6% without four-phonon scattering. Four-phonon collisions make 92% of the scattering of those that carry the heat.", "Half of the heat is carried by phonons below 61 cm⁻¹, and nine tenths below 181, in a spectrum that reaches 3757 and whose widest gap runs from 1668 to 3433. Half is carried by free paths of over 0.22 nm, in modes that hold 1.3% of the heat capacity. Half is carried by phonons that are faster than 2.7 km/s, and half by those that live longer than 0.08 ps. These medians follow whichever modes still carry the heat, so more scattering can raise them.", "By frequency, in steps of 25 cm⁻¹ from zero, the shares of the heat are 11, 27, 25, 9, 8, 6, 3, 2, 3 and 1%, with 5% above 250. By branch, counted from the lowest at each wavevector, the first 6 carry 29, 16, 8, 19, 1 and 2%, and the other 66 together 25%.", "These are the 8 modes with the largest shares of the heat on this mesh of 270 wavevectors, each with its number of equivalent wavevectors, its frequency, speed and lifetime, and their joint share: branch 4 at q = (1/5, 0, −1/9), ×2, 59 cm⁻¹, 6.5 km/s, 0.19 ps, 3.7%; branch 4 at q = (0, 1/3, 0), ×2, 37 cm⁻¹, 4.2 km/s, 0.41 ps, 3.7%; branch 1 at q = (1/5, 1/3, −1/9), ×4, 35 cm⁻¹, 3.3 km/s, 0.36 ps, 3.3%; branch 4 at q = (1/5, 1/3, −1/9), ×4, 64 cm⁻¹, 5.7 km/s, 0.12 ps, 3.3%; branch 1 at q = (1/5, 1/3, 0), ×4, 18 cm⁻¹, 2.9 km/s, 0.37 ps, 2.7%; branch 1 at q = (1/5, 0, −1/9), ×2, 20 cm⁻¹, 2.7 km/s, 0.69 ps, 2.3%; branch 1 at q = (0, 1/3, 0), ×2, 15 cm⁻¹, 2.1 km/s, 0.68 ps, 1.6%; branch 4 at q = (0, 0, 1/9), ×2, 49 cm⁻¹, 5.2 km/s, 0.12 ps, 1.6%. The modes nearest Γ also stand for the longer waves that the mesh misses, so their shares, and those of the lowest frequencies, depend on the mesh. The four-phonon rates are sampled at random, so the lifetime and share of a mode that is scattered mostly that way can be far off.", "It would be 35% higher without four-phonon scattering, the same with one isotope of each element, and the same by relaxation times, which treat every collision as resisting the flow. Tunnelling between modes gives 98% of it, or 2.5 W/(m K), which is left out of the shares of the heat above. In grains of 100 nm, whose walls scatter every phonon, it is 2.50 W/(m K), or 100% as much. That includes 2.5 W/(m K) of tunnelling, which was calculated again with the walls' scattering added to the modes' widths. Of the heat in those grains, tunnelling aside, half is carried below 61 cm⁻¹ and nine tenths below 182, and the lowest three branches carry 53%. Tunnelling isn't calculated again for the mean values without four-phonon scattering and with one isotope of each element, but is held at 2.5 W/(m K).", "By the fitted force constants, the lowest optical mode at Γ is 17 cm⁻¹, with 48% of its kinetic energy on Cl and 44% on O (38% on O2); and the lowest mode of the waves that double the cell, at q = (1/2, 1/2, 0), is 24 cm⁻¹, with 51% of its kinetic energy on O (26% on O2 and 25% on O1), 24% on Cl and 21% on Al. Under 40 cm⁻¹ the fit can be off by tens of cm⁻¹, and can hide a weak instability. A mode can be low because its atoms are heavy, so these shares needn't show which atom is held most loosely.", "At 600 K its phonons are strongly damped. Heat then also shifts their frequencies, which is left out, and can change the value by a third or more. The widths and the four-phonon share may be too high, and the conductivity too low, since the crystal has stiff bonds, with phonons up to 3757 cm⁻¹, and where such bonds swing, as in a molecular ion, this method can overstate four-phonon scattering. Hydrogen's zero-point motion is large, and its effect on the force constants is left out. In our test, r²SCAN gave LiH 1.5 times its measured conductivity, and NaH 3 times a pressed pellet's.", "In its harmonic spectrum, by frozen waves, a mode at Γ or on the zone's boundary is too soft, beside the calculation's noise, to be sure of its frequency or that it's real."]}, "run_times": {"this_property": ["Drawing of randomly displaced supercells: 4 s on 4 vCPUs (Intel Xeon).", "r²SCAN+rVV10 single point, 74 runs: from 5 s (72 atoms, 2×2×2 k-mesh) to 16 s (120 atoms, 4 k-points) on 16 vCPUs, summing to 11 min.", "r²SCAN DFPT permittivity and Born charges with their ground state (24 atoms, 45 k-points, further k-points of its own for the field's response): 12 s on 16 vCPUs (AMD EPYC).", "phono3py and FourPhonon, phonon Boltzmann transport with three-phonon scattering and randomly sampled four-phonon processes, after a fit of force constants to given forces (24 atoms, 270 three-phonon q-points): 7.7 min on 16 vCPUs (Intel Xeon).", "Together these used 5.0 vCPU-hours."]}}